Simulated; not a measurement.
{"material": "amorphous SiO₂/largely crystalline HfO₂ with an oxide layer of B, at 3.6×10¹⁴ cations/cm²", "family": "thinner and thicker dipole layers between amorphous silica and largely crystalline hafnia", "design": {"dopant": "B", "codopant": null, "share": 50, "cations": 4}, "added_cations_1e14_per_cm2": {"B": 3.63}, "method": "Learned potentials made this structure. NEP89 quenched the two films, and PET-MAD relaxed them, and then, with every mass set to 25 u, melted the middle of the stack at 5000 K, held it at 3200 K for 4.5 ps, cooled it to 1400 K in 9 ps and then to 100 K, and relaxed it. r²SCAN at 500 eV (PAW, Γ point, dipole correction) then relaxed it for up to 12 steps, towards 0.12 eV/Å. Atoms tagged 0 stayed where the potentials put them, and those tagged 2 moved as one body. The undoped stacks' and crystalline oxides' values were calculated beforehand in the DFT code, with the same PAW files. A threshold shift is the vacuum step of a blank, which is the same stack with a layer of HfO₂, less this stack's. The blank's layer has as many cations as this one. What HSE06 adds to the blank is taken from a blank with eight. No cell was tested for whether bonds still join the silica to the hafnia.", "check_against_measurements": "At this dose the method failed its check. With La, Al and Y, mean shifts from the blank were 0.165 V off, where predicting no shift gives 0.166, though the three came out in the measured order. From the stack with no layer, which wasn't the check's zero, they were 0.05 V off. The measured values were interpolated or scaled from other doses, and the other elements and quantities are unchecked at this one. No measured shift was compared for B.", "limits": "There is no silicon channel, gate metal or fixed charge, and the layer was put at the interface by hand. The potentials have no explicit long-range electrostatics. PET-MAD's energies favour large dipoles more than r²SCAN's do, so it probably exaggerates differences between layers. The slab's free faces can set its gap. The melt's height is fixed by an assumed volume for each oxide, which the added thickness mostly repeats.", "note": "This is one small glass. Its step scatters from glass to glass by 0.6 to 1.2 V, depending on the layer, so only the mean of many is a prediction. A state's shares are as the DFT code divides it among the atoms, and another division would give other shares.", "zero_of_the_shifts": "The blank only adds HfO₂ to HfO₂, which should shift nothing, yet its vacuum step lies 0.21 ± 0.05 V from that of the stack with no layer, for an unknown cause. So the zero of these shifts is unsure by about that much, and those from the blank were mostly more negative than the measured ones. This layer's mean shift is negative from the blank and positive from the stack with no layer, so the calculation doesn't show which way it moves a threshold.", "threshold_shift_of_all_cells_V": {"mean": -0.098, "standard_error": 0.08, "cells": 127, "mean_from_the_stack_with_no_layer": 0.111}, "r2SCAN": {"vacuum_step_hafnia_less_silica_eV": -1.069, "slab_gap_eV": 4.069, "highest_filled_state_shares": {"O": 0.95, "Si": 0.0, "Hf": 0.05, "B": 0.0}, "lowest_empty_state_shares": {"O": 0.43, "Si": 0.0, "Hf": 0.57, "B": 0.0}, "threshold_shift_V": -0.328, "largest_force_left_eV_per_angstrom": 0.074, "dopants": {"B": {"effective_coordination_number": 2.98, "oxygen_bond_angstrom": 1.366, "share_of_its_oxygens_on_Si": 0.6, "share_of_its_oxygens_on_Hf": 0.2}}, "Si_O_Si_bridges": 42, "oxygens_on_one_Si": 12, "O_O_bonds": 0}, "structure_from_the_learned_potentials": {"cell_angstrom": [10.5, 10.5, 28.0], "elements": "O Si Si Si O O O Si O O O Si Si O Si O Si Si Si O Si O O Si O O O Si Si O O O O O Si O O Si O O Si O O O O Si O O Si O O O O Si O Si O O O Si Si O O Si O O O O O O O O O O O O O O O Hf O O O Hf O O O Hf O O Hf O Hf O O O O Hf O O O Hf O O Hf O O Hf Hf Hf O O O Hf O Hf O O O O O Hf Hf Hf Hf O O O Hf Hf O O Hf O O O Hf Hf Hf O Hf O O O O B O O B B O B O O", "tags": "0011110000011011100100011010011000111010011111001101010011111000110111101221211111121212122121112112222112212112212122121212211112221222112122211111111111", "positions_angstrom": [[3.377, 3.662, 6.066], [4.443, 4.417, 7.05], [7.046, 6.398, 9.276], [2.554, 0.925, 13.901], [0.85, 5.526, 12.047], [5.236, 7.012, 14.923], [4.053, 10.207, 8.515], [3.452, 9.07, 7.512], [10.32, 10.194, 5.88], [0.429, 7.787, 7.163], [9.6, 4.135, 7.377], [4.706, 9.845, 12.694], [5.025, 0.174, 9.746], [0.727, 4.237, 5.422], [5.5, 4.844, 11.66], [5.25, 1.768, 9.51], [4.249, 6.987, 13.659], [1.226, 7.245, 8.511], [0.24, 4.218, 8.496], [2.159, 4.638, 15.93], [5.361, 7.169, 6.994], [0.87, 9.965, 8.334], [9.397, 2.346, 5.389], [9.527, 7.791, 10.77], [0.504, 1.071, 10.385], [4.699, 8.564, 6.608], [8.876, 0.197, 9.316], [9.644, 3.925, 5.791], [10.428, 0.563, 9.01], [3.978, 0.16, 13.934], [8.764, 9.141, 11.219], [4.219, 6.012, 6.927], [7.773, 5.666, 8.022], [6.551, 6.678, 6.002], [1.683, 1.779, 11.195], [2.633, 2.408, 14.516], [10.275, 3.892, 9.98], [0.819, 9.331, 6.834], [1.359, 0.197, 14.79], [2.749, 7.837, 8.35], [1.814, 3.294, 6.269], [8.335, 6.981, 10.042], [2.122, 0.783, 12.366], [4.323, 8.315, 12.718], [6.568, 3.97, 12.505], [2.3, 3.056, 15.98], [6.019, 4.172, 6.657], [0.948, 5.666, 8.607], [7.92, 10.306, 10.515], [6.485, 9.965, 9.835], [9.992, 1.498, 7.756], [9.881, 7.313, 12.274], [1.41, 1.772, 5.858], [4.158, 2.935, 9.791], [2.364, 9.515, 6.384], [7.235, 5.285, 6.512], [4.696, 5.831, 12.613], [2.769, 2.163, 10.082], [0.373, 7.818, 9.842], [0.104, 4.182, 11.548], [7.949, 4.256, 13.26], [4.112, 3.984, 8.575], [5.928, 7.349, 8.522], [10.37, 1.303, 6.175], [6.237, 5.531, 10.379], [1.121, 3.04, 11.998], [1.483, 3.366, 7.867], [7.728, 0.87, 11.769], [4.373, 10.44, 11.22], [9.152, 4.139, 12.206], [4.44, 3.763, 11.126], [8.346, 4.826, 5.396], [8.92, 1.47, 18.961], [3.475, 5.342, 20.794], [10.474, 0.091, 20.791], [4.829, 9.054, 18.365], [6.974, 7.87, 20.604], [3.426, 7.158, 16.919], [8.52, 3.868, 18.11], [2.902, 8.302, 18.534], [5.477, 6.506, 18.772], [1.668, 6.76, 18.993], [1.149, 8.43, 16.758], [10.475, 3.868, 22.179], [6.082, 9.336, 16.241], [8.723, 2.575, 22.551], [1.903, 3.982, 18.71], [1.724, 1.205, 21.073], [1.387, 1.374, 18.9], [5.224, 7.827, 22.559], [3.475, 3.867, 22.176], [8.51, 8.564, 14.952], [5.226, 1.204, 21.073], [9.916, 0.376, 15.999], [9.003, 9.105, 17.756], [7.834, 0.764, 14.163], [3.473, 2.616, 20.59], [4.952, 0.207, 17.307], [6.868, 1.131, 16.913], [1.728, 5.015, 22.61], [3.474, 0.089, 20.788], [8.724, 6.46, 21.091], [1.724, 2.574, 22.544], [5.774, 3.936, 18.368], [1.128, 0.036, 17.308], [8.725, 10.271, 22.607], [10.475, 5.344, 20.798], [8.068, 9.937, 16.269], [10.473, 9.124, 22.186], [0.208, 2.982, 18.537], [0.942, 2.359, 16.628], [5.224, 2.573, 22.545], [10.467, 2.62, 20.592], [1.699, 6.582, 15.806], [5.225, 5.014, 22.609], [10.36, 7.731, 18.399], [10.465, 7.871, 20.604], [8.722, 7.828, 22.565], [6.283, 9.96, 13.025], [6.973, 2.618, 20.591], [5.123, 1.484, 18.917], [8.724, 1.208, 21.076], [7.215, 2.349, 18.451], [5.227, 6.456, 21.087], [6.976, 3.867, 22.179], [10.238, 6.355, 16.776], [7.248, 6.461, 16.711], [2.725, 6.909, 14.157], [5.422, 7.496, 16.843], [3.474, 9.123, 22.182], [6.976, 5.343, 20.796], [1.726, 10.27, 22.604], [8.846, 6.724, 15.338], [5.223, 10.27, 22.605], [1.722, 7.828, 22.558], [8.726, 5.016, 22.611], [7.204, 5.496, 18.44], [3.816, 3.352, 18.686], [6.975, 9.122, 22.185], [7.913, 5.645, 14.007], [1.725, 6.457, 21.087], [6.975, 0.09, 20.791], [3.472, 7.868, 20.602], [8.229, 3.071, 14.35], [0.17, 6.375, 14.245], [0.088, 0.719, 14.862], [3.597, 2.56, 16.898], [8.799, 6.519, 19.053], [7.273, 0.361, 12.958], [0.192, 6.416, 12.87], [10.048, 1.564, 13.951], [8.715, 1.85, 14.136], [3.039, 10.34, 16.991], [1.27, 9.376, 18.95]]}, "structure_after_r2SCAN": {"cell_angstrom": [10.5, 10.5, 28.0], "elements": "O Si Si Si O O O Si O O O Si Si O Si O Si Si Si O Si O O Si O O O Si Si O O O O O Si O O Si O O Si O O O O Si O O Si O O O O Si O Si O O O Si Si O O Si O O O O O O O O O O O O O O O Hf O O O Hf O O O Hf O O Hf O Hf O O O O Hf O O O Hf O O Hf O O Hf Hf Hf O O O Hf O Hf O O O O O Hf Hf Hf Hf O O O Hf Hf O O Hf O O O Hf Hf Hf O Hf O O O O B O O B B O B O O", "tags": "0011110000011011100100011010011000111010011111001101010011111000110111101221211111121212122121112112222112212112212122121212211112221222112122211111111111", "positions_angstrom": [[3.377, 3.662, 6.066], [4.443, 4.417, 7.05], [7.042, 6.393, 9.266], [2.664, 0.715, 13.827], [0.929, 5.505, 11.977], [5.411, 6.93, 14.849], [4.053, 10.207, 8.515], [3.452, 9.07, 7.512], [10.32, 10.194, 5.88], [0.429, 7.787, 7.163], [9.6, 4.135, 7.377], [4.8, 9.597, 12.605], [5.104, 0.117, 9.699], [0.727, 4.237, 5.422], [5.648, 4.689, 11.587], [5.384, 1.702, 9.425], [4.412, 6.797, 13.6], [1.226, 7.245, 8.511], [0.24, 4.218, 8.496], [2.28, 4.377, 15.885], [5.361, 7.169, 6.994], [0.87, 9.965, 8.334], [9.397, 2.346, 5.389], [9.542, 7.722, 10.784], [0.563, 1.104, 10.35], [4.699, 8.564, 6.608], [8.895, 0.236, 9.373], [9.644, 3.925, 5.791], [10.428, 0.563, 9.01], [4.043, -0.12, 13.827], [8.821, 9.094, 11.217], [4.219, 6.012, 6.927], [7.773, 5.666, 8.022], [6.551, 6.678, 6.002], [1.84, 1.699, 11.104], [2.81, 2.163, 14.5], [10.292, 3.882, 9.99], [0.819, 9.331, 6.834], [1.476, -0.028, 14.697], [2.749, 7.837, 8.35], [1.814, 3.294, 6.269], [8.323, 6.953, 10.059], [2.201, 0.694, 12.292], [4.408, 8.061, 12.558], [6.874, 3.864, 12.217], [2.498, 2.803, 15.975], [6.019, 4.172, 6.657], [0.948, 5.666, 8.607], [7.941, 10.245, 10.531], [6.553, 9.877, 9.769], [9.992, 1.498, 7.756], [9.87, 7.191, 12.277], [1.41, 1.772, 5.858], [4.266, 2.848, 9.718], [2.364, 9.515, 6.384], [7.235, 5.285, 6.512], [4.905, 5.569, 12.678], [2.928, 1.974, 9.962], [0.378, 7.796, 9.848], [0.293, 4.094, 11.529], [8.122, 3.958, 13.208], [4.112, 3.984, 8.575], [5.928, 7.349, 8.522], [10.37, 1.303, 6.175], [6.202, 5.495, 10.299], [1.477, 3.073, 11.828], [1.483, 3.366, 7.867], [7.683, 0.725, 11.832], [4.498, 10.319, 11.182], [9.49, 3.804, 12.39], [4.576, 3.598, 11.091], [8.346, 4.826, 5.396], [9.131, 1.153, 18.976], [3.705, 4.992, 20.814], [10.704, -0.258, 20.81], [4.966, 8.757, 18.311], [7.204, 7.52, 20.623], [3.627, 6.791, 16.9], [8.704, 3.571, 18.117], [3.129, 7.87, 18.579], [5.652, 6.214, 18.796], [1.865, 6.386, 19.016], [1.4, 8.139, 16.769], [10.705, 3.518, 22.199], [6.32, 9.049, 16.277], [8.953, 2.225, 22.571], [2.111, 3.65, 18.762], [1.954, 0.855, 21.093], [1.615, 1.034, 18.903], [5.454, 7.477, 22.579], [3.705, 3.517, 22.196], [8.681, 8.255, 15.006], [5.456, 0.854, 21.093], [10.126, 0.098, 16.048], [9.214, 8.773, 17.8], [8.025, 0.333, 14.168], [3.703, 2.266, 20.61], [5.165, -0.073, 17.286], [7.096, 0.841, 16.925], [1.958, 4.665, 22.63], [3.704, -0.261, 20.807], [8.955, 6.11, 21.11], [1.954, 2.224, 22.564], [5.981, 3.634, 18.454], [1.412, -0.278, 17.283], [8.955, 9.921, 22.627], [10.705, 4.994, 20.818], [8.296, 9.64, 16.322], [10.704, 8.774, 22.206], [0.436, 2.648, 18.56], [1.17, 2.069, 16.636], [5.455, 2.224, 22.565], [10.697, 2.27, 20.612], [1.887, 6.324, 15.764], [5.455, 4.664, 22.629], [10.568, 7.415, 18.421], [10.696, 7.521, 20.624], [8.952, 7.478, 22.585], [6.363, 9.647, 13.02], [7.203, 2.268, 20.611], [5.324, 1.164, 18.92], [8.954, 0.858, 21.096], [7.439, 2.047, 18.476], [5.457, 6.106, 21.107], [7.206, 3.517, 22.198], [10.438, 6.084, 16.769], [7.391, 6.143, 16.715], [2.904, 6.672, 14.124], [5.61, 7.22, 16.796], [3.705, 8.773, 22.202], [7.207, 4.993, 20.815], [1.956, 9.92, 22.624], [9.016, 6.424, 15.374], [5.454, 9.92, 22.625], [1.952, 7.478, 22.577], [8.956, 4.666, 22.631], [7.38, 5.208, 18.468], [4.033, 3.044, 18.719], [7.205, 8.772, 22.205], [8.109, 5.274, 14.08], [1.955, 6.107, 21.107], [7.206, -0.26, 20.81], [3.702, 7.518, 20.622], [8.085, 2.661, 14.192], [0.314, 6.258, 14.209], [0.229, 0.509, 14.896], [3.825, 2.404, 16.878], [9.021, 6.186, 19.064], [7.342, 0.057, 12.993], [0.255, 6.333, 12.841], [10.134, 1.4, 14.056], [8.771, 1.52, 14.122], [3.281, 10.217, 16.794], [1.578, 9.042, 18.943]]}, "run_times": ["melt and quench of 2 cells with the learned potential PET-MAD, 64 runs (154 atoms): 2,157 to 5,452 s each on 4 vCPUs (AMD EPYC, Intel Xeon).", "r²SCAN relaxation, 128 runs (154 atoms): 102 to 802 s each on 16 vCPUs (AMD EPYC, Intel Xeon).", "HSE06 single point, 4 runs (154 atoms): 323 to 417 s each on 16 vCPUs (AMD EPYC)."]}